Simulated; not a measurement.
{"formula": "PtPb", "space_group": "P6_3/mmc", "property": "optical response and colour of a metal", "method": {"name": "r²SCAN", "program": "dft", "known_error": "In our tests on 21 metals, its reflectance near 633 nm missed the measured one by 4 percentage points in the median, but by 19 to 28 in copper, TiN and AuAl₂, and in an earlier test by 38 in VN."}, "notes": ["The spectrum is that of independent particles, without local fields or spin–orbit coupling. The free electrons' damping isn't calculated, but taken as 0.1 eV. The transitions between bands are smeared by 0.1 eV, and their lifetimes, which would smooth peaks and dips, are left out.", "A reflectance is a flat surface's at normal incidence, and the colour is that of its mirror reflection in daylight. They and ε are means over polarisations. The film is free-standing and has that mean ε, and the sunlight is AM1.5G. The sphere is far smaller than the wavelength, and a value for a range is a mean over photon energy.", "The lowest plasmon is taken as the first energy at which ε₁ rises through zero with an ε₂ under 2, or under 5 if that zero is sharp. The strongest peak of energy loss can lie far higher. Over 8 eV ε₁ often grazes zero, so the plasmon can be many eV wide, and another zero could have counted. Its energy hasn't been tested against measurement."], "caution": "The crystal's structure or ground state is in some doubt; see the notes after the results.", "structure": {"cell": {"a": 4.32, "c": 5.522}, "sites": [["Pt", "2a", 0, 0, 0], ["Pb", "2c", "1/3", "2/3", 0.25]], "relaxed_in": "r²SCAN", "starting_structure": "a calculated one from the Materials Project"}, "values": {"unscreened_plasma_energy_of_free_electrons_eV": 6.82, "least_unscreened_plasma_energy_over_polarisations_eV": 5.38, "polarisation_of_plasmon_and_onset": "across c", "lowest_plasmon_eV": 12.6, "interband_onset_eV": null, "reflectance_percent": {"450 nm": 55, "550 nm": 61, "633 nm": 67, "650 nm": 68}, "permittivity_at_633_nm": {"ε1": -13, "ε2": 16}, "interband_ε2": {"0.5 eV": 25, "0.75 eV": 28, "1 eV": 38, "1.25 eV": 31, "1.5 eV": 31, "2 eV": 15, "3 eV": 10, "5 eV": 6.8}, "plasmonic_quality_−ε1/ε2_at_633_nm": 0.77, "colour_CIELAB": {"L*": 83, "a*": 1, "b*": 6, "C*": 6}, "sunlight_absorbed_by_an_opaque_piece_percent": 32, "daylight_through_a_10_nm_film_percent": 27, "width_of_hyperbolic_range_eV": 0.0, "absorption_of_a_small_sphere_in_water_um2_per_um3": {"400 to 700 nm": 17, "700 to 1350 nm": 3.8}, "mean_interband_ε2_from_800_to_2500_nm": 32}, "ground_state": {"method": "r²SCAN", "program": "dft", "energy_above_hull_meV_per_atom": 0, "magnetic_order": "none"}, "notes_on_the_results": {"notes": ["The free electrons' plasma energy is 6.82 eV (7.4 across c and 5.4 along c). The plasmon is given for light polarised across c, where the crystal conducts best. With the transitions between bands, the lowest plasmon lies at 12.60 eV, where that polarisation's ε₁ rises through zero and ε₂, with the free electrons' part, is 1.5.", "Up to 8 eV, the mean ε₂ of the transitions between bands has a local peak of 39 at 1.0 eV. For light polarised across c, the ε₂ of the transitions between bands is already over 1 at 0.3 eV, the lowest energy that is looked at, so no onset is given. A clear window, in which it stays under 1 just above the plasmon, is looked for only where the plasmon lies under 5 eV.", "At 633 nm, by axis, ε is −17 + 18i across c and −4.5 + 13i along c. Depending on the polarisation, it reflects 73% across c and 55% along c, a contrast of 18 points.", "The absorption of a small sphere of it in water has no strong, clear peak between 0.5 and 5 eV, but rises to 84 μm² per μm³ by 5 eV. The sphere's plasmon needs ε₁ near −3.5 and a small ε₂.", "From 2.47 eV to 3.49 eV, ε₁ is negative for one polarisation and positive for another, and that is the widest of several such stretches. But to count as hyperbolic it has to be larger in size than ε₂ in both, and no such range is 0.05 eV wide. Within that stretch it comes nearest at 3.12 eV, where ε is −5.7 + 9.9i across c and 5.2 + 12i along c.", "The remaining notes are on the crystal's structure and ground state.", "Learned potentials relaxed some other structures of this formula and put them higher, and DFT didn't calculate them, so one may still be lower."]}, "run_times": {"this_property": ["r²SCAN single point with independent-particle optics (4 atoms, 800 k-points, 36 empty bands): 6.9 min on 4 vCPUs (AMD EPYC)."]}}